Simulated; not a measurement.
{"formula": "Ta2C", "space_group": "P-3m1", "property": "dilute substitutional solute", "of": {"solute": "Nb", "on_the_site_of": "Ta"}, "method": {"name": "r²SCAN supercell, relaxed in a fixed cell and corrected for its strain", "program": "dft", "known_error": "In pure non-magnetic metals, plain r²SCAN missed 22 measured heats of solution by 0.13 eV on average and up to 0.5, 32 changes of volume by 0.6 Å³ and up to 3.8, with transition metals' the worst, and 18 bindings with a vacancy by 0.07 eV and up to 0.2, and all three heats at saturation were 0.3 to 0.7 eV too high; no compound was checked."}, "notes": ["One atom of Nb took the place of one of Ta in a supercell of 54 atoms that repeats every 9.3 Å, and the atoms were relaxed in the fixed cell.", "No site between the atoms was calculated. Each relaxation kept its starting symmetry, so a lower form with less would have been missed. Zero-point motion and the entropy of vibrations are left out.", "The values leave out spin–orbit coupling."], "caution": "The crystal's structure or ground state is in some doubt; see the notes after the results.", "structure": {"cell": {"a": 3.11, "c": 4.943}, "sites": [["Ta", "2d", "1/3", "2/3", 0.2534], ["C", "1a", 0, 0, 0]], "relaxed_in": "r²SCAN", "starting_structure": "a measured one from the Crystallography Open Database"}, "values": {"replaces": "Ta", "heat_of_solution_from_its_element_eV": -0.47, "chemical_potential_of_the_replaced_atom_for_that_heat_from_its_element_eV": -0.64, "heat_of_solution_at_saturation_eV": 0.01, "change_of_volume_Å3_per_solute_atom": 0.2, "strongest_binding_with_a_neighbouring_vacancy_that_is_not_rare_at_that_chemical_potential_eV": 0.05, "that_vacancy_is_of": "C"}, "ground_state": {"method": "r²SCAN", "program": "dft", "energy_above_hull_meV_per_atom": 0, "magnetic_order": "none"}, "notes_on_the_results": {"notes": ["Its heat of solution on Ta is −0.47 eV, counted from bcc Nb (space group Im-3m), so dissolving it gives off heat. That is for the growth of the host that favours the solute most, with a chemical potential, counted from the element at 0 K, of −0.64 eV for Ta, in equilibrium with solid Ta₄C₃ from our own calculations. At saturation the heat on Ta is 0.01 eV, with chemical potentials, counted from the elements at 0 K, of −0.29 eV for Nb and −0.45 eV for Ta, in equilibrium with solid Nb₂C from the Materials Project. With little or no cost even then, it may dissolve far beyond the dilute limit, or form a compound that isn't listed. The other elements' sites weren't calculated, and may be cheaper.", "Relaxing moves the nearest atoms: 3 C by 0.01 Å outwards on average. By the cell's stress and the host's bulk modulus, each atom of Nb would hardly change the crystal's volume, by 0.2 Å³. The Nb has next to no moment.", "Its binding energy with a vacancy of C at 2.19 Å is 0.05 eV, so they attract. There the Nb, which is on Ta, moves 0.02 Å towards the empty site. With other neighbours it is 0.08 eV for Ta at 3.03 Å, 0.00 eV for Ta at 3.11 Å and −0.05 eV for Ta at 3.08 Å. Each is counted from the solute and the vacancy in cells of their own, with every cell corrected for its strain. A lone vacancy takes 2.69 eV on C and 4.81 eV on Ta, in the growth for which the heat of solution is given. A kind that takes over 0.3 eV more than the cheapest is rare, and its binding doesn't count.", "The remaining notes are on the crystal's structure and ground state.", "Learned potentials relaxed some other structures of this formula and put them higher, and DFT didn't calculate them, so one may still be lower."]}, "run_times": {"this_property": ["Choice of a supercell: 4 s on 16 vCPUs (Intel Xeon).", "r²SCAN single point, 3 runs (3 atoms, 4,374 k-points): 35 to 93 s each on 4 vCPUs, summing to 2.8 min.", "r²SCAN single point, 18 runs: from 26 s (53 atoms, 3×3×3 k-mesh, spin-polarised) to 5.1 min (53 atoms, 243 k-points) on 16 vCPUs (AMD EPYC), summing to 33 min.", "r²SCAN relaxation in a fixed cell, 14 runs (3×3×3 k-mesh): from 18 s to 98 s (both of those: 54 atoms, 4 steps) on 16 vCPUs (AMD EPYC), summing to 12 min.", "Together these used 12 vCPU-hours.", "Its runs, timed or not, include those on the perfect crystal, but not any shared ones behind its elements' energies and its competing phases."]}}